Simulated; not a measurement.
{"formula": "CaZn2As2", "space_group": "P-3m1", "property": "point defect", "of": {"defect": "La on Ca's site"}, "method": {"name": "HSE06 supercell at one k-point, with the atoms held where r²SCAN left them after a search in PBEsol, and corrected for its size", "program": "VASP 6.6.1, with our DFT code for the band gap and the permittivities, and pydefect 0.10.1 for the correction", "known_error": "Twenty donors' levels were 0.13 eV from measured ones on average, but the eight deeper than 0.1 eV were 0.3 off and the worst 1.2."}, "notes": ["Charges from +1 to −1 were calculated, in a supercell of 50 atoms whose images lie 10.0 Å apart. There, at one mean-value k-point, away from Γ, VASP relaxed ten defect structures with PBEsol, and then, with r²SCAN, the best at each charge that the defect held. A relaxation stops, often at its first step in the second functional, once it is predicted to gain under 4 meV more in the first or 8 meV in the second, and that gain is counted. One that runs out of steps may have up to 50 meV left. The size correction (after Kumagai and Oba) uses a static permittivity of 18 to 21 by axis.", "Only the nearest neighbours are listed, so longer bonds may be left out."], "caution": "Some of these results are doubtful; see the notes after them.", "values": {"host_band_gap_eV": 1.28, "stable_charges": [1, 0], "transition_levels": [{"charges": "+1/0", "above_valence_band_eV": null, "below_conduction_band_eV": null}]}, "structure": {"cell": {"a": 4.146, "c": 6.99}, "sites": [["Ca", "1a", 0, 0, 0], ["Zn", "2d", "1/3", "2/3", 0.3691], ["As", "2d", "1/3", "2/3", 0.7404]], "relaxed_in": "r²SCAN", "starting_structure": "a measured one from the Crystallography Open Database"}, "ground_state": {"method": "r²SCAN", "program": "our DFT code", "energy_above_hull_meV_per_atom": 0, "magnetic_order": "none"}, "notes_on_the_results": {"notes": ["VASP then ran HSE06 on two of the defect's structures and on the perfect cell, with the atoms held. Those are the states that were stable in r²SCAN or might become so, with any other spin that lay lowest in PBEsol but that neither of the two could hold, and the hybrid hasn't tested any other charge. The valence-band top is the perfect cell's highest level, moved by r²SCAN's step from its k-point to the true top, and the gap of 1.3 eV is HSE06's by our DFT code.", "A carrier is widely spread in the hybrid. In so small a cell its exchange with itself and the size correction then make its level too deep, so that isn't settled.", "As the Fermi level rises through the gap, the defect's charge goes from +1 to 0. (+1/0) isn't settled, and came out 1.18 eV above the valence-band top and 0.10 eV below the conduction-band bottom. No negative state was found to be stable in the gap.", "Counting from the valence-band top, the study from r²SCAN's energies, in the same gap, has (+1/0) shallow, under 0.01 eV from the conduction-band bottom by a hydrogen-like model.", "At a charge of +1, it has 6 As at 3.01 to 3.05 Å and 6 Zn at 3.50 to 3.54 Å, where Ca had 6 As at 3.00 Å and 6 Zn at 3.52 Å. At a charge of 0, with one unpaired electron, it has 6 As at 3.02 to 3.05 Å and 6 Zn at 3.51 Å, where Ca had 6 As at 3.00 Å and 6 Zn at 3.52 Å.", "At a charge of 0 a carrier has a wide orbital, which in so small a cell gains up to 0.13 eV too much by exchange with itself, so it may be bound that much less.", "Where La has a partly filled d or f shell, its levels are less sure, since its structures and spins come from semilocal functionals, and a hybrid too can misplace such a shell. At a charge of −1 the extra electrons spread widely from each of the search's usual starting structures that settled in PBEsol, whose conduction band lies too low. So four distorted starting structures were relaxed again at a k-point where that band lies 0.42 eV higher. None gave a settled structure with those electrons localised in the gap. A DX centre isn't ruled out.", "The remaining notes are on the crystal's structure and ground state.", "At its size, the gap in r²SCAN is typically 20 to 40% too narrow, by our tests, and can be under half the real one."]}, "run_times": {"this_property": ["Our DFT code, r²SCAN single point (5 atoms, 144 k-points): 6 s on 4 vCPUs (AMD EPYC).", "Our DFT code, HSE06 single point with band energies (5 atoms, 196 k-points, bands at 1 k-point): 22 s on 16 vCPUs (AMD EPYC).", "Our DFT code, r²SCAN single point with band energies (5 atoms, 240 k-points, bands at 4 k-points): 5 s on 4 vCPUs (AMD EPYC).", "Our DFT code, r²SCAN DFPT Γ-point phonons, permittivity and Born charges with their ground state (5 atoms, 243 k-points, 1,125-point k-mesh for the density and further k-points of its own for the field's response): 39 s on 16 vCPUs (AMD EPYC).", "pydefect, finite-size charge corrections, 10 runs: 2 to 3 s each on 4 vCPUs (AMD EPYC), summing to 26 s.", "Its runs, timed or not, include those on the perfect crystal, and the semilocal search for the defect's structures."]}}